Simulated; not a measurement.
{"formula": "BaIrSb", "space_group": "P2_13", "property": "Mössbauer parameters", "of": {"nucleus": "193Ir"}, "method": {"name": "r²SCAN+rVV10", "program": "dft", "known_error": "These runs use's own PAW data, which differ from the ground state's."}, "notes": ["Spin–orbit coupling is left out, which can move the gradients at and beside Ir and Sb. In our tests it moved some heavy elements' by next to nothing, and Bi's in Bi₂Se₃ by over half.", "The line was fitted to shifts from −2.26 to +0.26 mm/s, so one outside that range may be further off."], "structure": {"cell": {"a": 7.023}, "sites": [["Ba", "4a", 0.102, 0.102, 0.102], ["Ir", "4a", 0.8348, 0.8348, 0.8348], ["Sb", "4a", 0.4084, 0.4084, 0.4084]], "relaxed_in": "r²SCAN+rVV10", "starting_structure": "a calculated one from the Alexandria database"}, "values": {"sites": {"Ir": {"isomer_shift_mm_per_s": 0.36, "quadrupole_splitting_mm_per_s": 3.78, "Vzz_1e21_V_per_m2": 24.5, "asymmetry": 0, "Vzz_axis": "along ⟨111⟩"}}}, "ground_state": {"method": "r²SCAN+rVV10", "program": "dft", "energy_above_hull_meV_per_atom": 83, "magnetic_order": "none"}, "notes_on_the_results": {"notes": ["The parameters are for atoms at rest. Velocities are for the γ ray of 73 keV. The splitting has the sign of eQVzz, for the ground level's tabulated quadrupole moment Q of +751 mb (Stone, IAEA, INDC(NDS)-0833, 2021).", "By Löwdin's projections in the DFT code, Ir's d orbitals hold 8.32 electrons, and dxy + dx²−y² − (dxz + dyz)/2 − dz² is −0.35, with z along the axis of Vzz. These counts move charge from anions to cations, so they compare only between sites with like neighbours, and to about 0.03 electron. A positive imbalance makes Vzz more positive, but uneven p orbitals, which aren't counted, often outweigh it.", "The isomer shift is against Ir metal, from the density at the nucleus by a straight line that is fitted to the measured shifts of 7 sites. So few sites make the known error itself unsure, and five of them are complex ions, which we calculated in salts of our own choice."]}, "run_times": {"this_property": ["r²SCAN+rVV10 single point with electric field gradients (12 atoms, 9×9×9 k-mesh): 1.9 min on 4 vCPUs (Intel Xeon).", "r²SCAN+rVV10 single point with electric field gradients on a coarser k-mesh as a check (12 atoms, 250 k-points): 19 s on 4 vCPUs (Intel Xeon).", "r²SCAN+rVV10 single point (12 atoms, 250 k-points): 59 s on 4 vCPUs (Intel Xeon).", "Together these used 13 vCPU-minutes."]}}